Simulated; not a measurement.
{"material": "amorphous SiO₂/largely crystalline HfO₂ with an oxide layer of 50% B and 50% Y", "family": "dipole layers between amorphous silica and largely crystalline hafnia", "design": {"dopant": "B", "codopant": "Y", "share": 50}, "added_cations_1e14_per_cm2": {"B": 3.63, "Y": 3.63}, "method": "Learned potentials made this structure. NEP89 quenched the two films, and PET-MAD relaxed them, and then, with every mass set to 25 u, melted the middle of the stack at 5000 K, held it at 3200 K for 4.5 ps, cooled it to 1400 K in 9 ps and then to 100 K, and relaxed it. r²SCAN at 500 eV (PAW, Γ point, dipole correction) then relaxed it for up to 12 steps, towards 0.12 eV/Å. Atoms tagged 0 stayed where the potentials put them, and those tagged 2 moved as one body. The undoped stacks' and crystalline oxides' values were calculated beforehand in the DFT code, with the same PAW files. A threshold shift is the vacuum step of a blank, which is the same stack with a layer of HfO₂, less this stack's.", "check_against_measurements": "This method missed its check: for six elements, differences between mean shifts were 0.32 V off, where 0.25 was allowed and predicting no change gives 0.44. That supports a large change's direction, and not its size. The other quantities are unchecked. No measured shift was compared for B. Measured with Y alone, in other stacks: −0.14 V for 0.1 nm of its oxide, and −0.22 V for 0.7 nm (Zheng et al., IEEE Transactions on Electron Devices, 2022).", "limits": "There is no silicon channel, gate metal or fixed charge, and the layer was put at the interface by hand. The potentials have no explicit long-range electrostatics. PET-MAD's energies favour large dipoles more than r²SCAN's do, so it probably exaggerates differences between layers. The slab's free faces can set its gap. The melt's height is fixed by an assumed volume for each oxide, which the added thickness mostly repeats.", "note": "This is one small glass. Its step scatters from glass to glass by 0.6 to 1.2 V, depending on the layer, so only the mean of many is a prediction. A state's shares are as the DFT code divides it among the atoms, and another division would give other shares.", "zero_of_the_shifts": "The blank only adds HfO₂ to HfO₂, which should shift nothing, yet its vacuum step lies 0.26 ± 0.05 V from that of the stack with no layer, for an unknown cause. So the zero of these shifts is unsure by about that much, and those from the blank were mostly more negative than the measured ones. This layer's mean shift is negative from the blank and positive from the stack with no layer, so the calculation doesn't show which way it moves a threshold.", "threshold_shift_of_all_cells_V": {"mean": -0.194, "standard_error": 0.08, "cells": 128, "mean_from_the_stack_with_no_layer": 0.071}, "r2SCAN": {"vacuum_step_hafnia_less_silica_eV": 0.071, "slab_gap_eV": 3.414, "highest_filled_state_shares": {"Si": 0.0, "O": 0.96, "Hf": 0.04, "B": 0.0, "Y": 0.0}, "lowest_empty_state_shares": {"Si": 0.03, "O": 0.51, "Hf": 0.36, "B": 0.02, "Y": 0.08}, "threshold_shift_V": -1.319, "largest_force_left_eV_per_angstrom": 0.116, "dopants": {"B": {"effective_coordination_number": 2.94, "oxygen_bond_angstrom": 1.37, "share_of_its_oxygens_on_Si": 0.18, "share_of_its_oxygens_on_Hf": 0.55}, "Y": {"effective_coordination_number": 5.29, "oxygen_bond_angstrom": 2.258, "share_of_its_oxygens_on_Si": 0.57, "share_of_its_oxygens_on_Hf": 0.57}}, "Si_O_Si_bridges": 40, "oxygens_on_one_Si": 16, "O_O_bonds": 0}, "structure_from_the_learned_potentials": {"cell_angstrom": [10.5, 10.5, 29.0], "elements": "Si O O O O O O Si O Si O O Si O Si Si O O O O O O O Si O Si Si Si O Si O O Si O Si O O O Si Si O O O O O O Si Si O O O O O O Si Si O O O O O Si Si O O O O Si O Si O Si Hf O O Hf O O Hf Hf Hf O O Hf O O Hf O O O O O O Hf Hf O O Hf O O O O O O O O Hf O O Hf O O Hf Hf O O Hf O O O O O O Hf O Hf O O O Hf O O O Hf Hf Hf Hf O O O O O Hf Hf O O O B Y O B O Y O Y O Y O O B O B O O", "tags": "11101010101011101001100101010110001111101001011000011100110100110100000121111222111222112121221211121112111222122122121122212111121221212121222211111111111111111111", "positions_angstrom": [[10.385, 6.254, 15.698], [0.295, 7.373, 12.026], [5.067, 5.13, 12.519], [4.388, 4.452, 6.178], [2.459, 5.735, 12.23], [7.135, 4.186, 6.111], [0.962, 0.546, 10.781], [8.097, 5.47, 6.486], [7.929, 3.746, 12.695], [2.338, 1.19, 5.922], [5.929, 1.218, 9.915], [5.652, 2.505, 7.555], [5.699, 7.398, 9.781], [7.022, 6.447, 9.962], [5.252, 4.577, 14.033], [0.326, 8.301, 8.547], [8.305, 7.668, 11.902], [5.387, 7.601, 8.155], [7.51, 8.94, 7.089], [7.762, 10.322, 12.072], [3.935, 7.456, 13.01], [2.685, 3.723, 7.89], [7.8, 0.941, 7.679], [0.745, 2.158, 10.914], [9.202, 10.196, 5.533], [8.749, 3.941, 11.306], [0.176, 9.542, 5.865], [3.998, 6.204, 11.957], [9.549, 5.746, 5.785], [4.399, 1.062, 10.512], [9.464, 5.386, 11.086], [5.148, 8.707, 5.894], [6.307, 1.23, 8.327], [0.181, 9.492, 7.479], [2.039, 9.802, 10.665], [2.153, 9.247, 12.153], [9.665, 7.834, 9.64], [4.395, 6.67, 10.463], [7.344, 5.088, 9.167], [5.132, 10.328, 6.15], [5.16, 0.548, 14.681], [1.743, 5.409, 5.95], [5.978, 4.854, 8.392], [1.092, 6.254, 14.613], [0.517, 6.892, 7.757], [3.462, 2.127, 9.72], [4.439, 1.648, 13.71], [0.481, 6.482, 6.183], [0.49, 7.967, 5.397], [2.345, 2.781, 5.464], [3.814, 0.568, 5.604], [6.105, 8.64, 10.784], [1.552, 8.77, 9.512], [9.656, 2.533, 11.324], [2.765, 4.144, 6.32], [6.256, 7.944, 6.825], [7.695, 3.813, 10.091], [6.581, 8.489, 13.539], [8.501, 5.274, 8.062], [3.575, 10.194, 10.249], [6.557, 0.323, 5.487], [7.849, 10.387, 6.418], [7.188, 8.827, 12.034], [4.484, 1.253, 12.135], [1.267, 0.123, 5.292], [0.896, 2.693, 9.404], [5.297, 0.058, 7.776], [2.272, 2.344, 8.635], [1.971, 1.234, 7.506], [5.749, 4.013, 7.001], [7.004, 6.656, 6.206], [9.547, 7.061, 11.084], [10.017, 2.206, 23.272], [2.212, 0.419, 19.907], [2.901, 1.843, 14.282], [7.416, 5.874, 19.384], [4.89, 2.108, 17.164], [3.619, 3.955, 23.699], [2.176, 7.454, 22.177], [4.767, 5.703, 23.265], [1.825, 7.581, 13.166], [1.887, 8.952, 18.232], [10.223, 1.802, 18.918], [10.015, 5.706, 23.281], [6.017, 5.704, 21.68], [6.059, 0.453, 23.646], [8.431, 2.232, 19.487], [7.834, 4.024, 20.066], [8.867, 7.457, 23.708], [7.164, 10.035, 17.201], [8.87, 0.462, 23.707], [7.641, 0.447, 19.978], [8.868, 3.954, 23.702], [4.765, 9.201, 23.271], [0.723, 0.172, 18.498], [0.766, 9.199, 21.696], [7.621, 2.396, 17.735], [6.574, 1.343, 16.492], [2.165, 4.139, 16.292], [0.81, 3.957, 23.645], [4.711, 7.934, 18.423], [8.751, 9.86, 14.91], [5.566, 5.358, 19.014], [3.294, 9.202, 21.883], [7.304, 7.692, 20.13], [0.153, 0.588, 14.274], [8.361, 4.11, 14.605], [8.546, 2.207, 21.883], [0.81, 0.456, 23.645], [7.432, 7.456, 22.174], [2.244, 1.111, 17.296], [3.618, 7.454, 23.698], [10.017, 9.205, 23.282], [3.658, 5.549, 19.089], [8.545, 9.208, 21.896], [3.291, 5.704, 21.882], [3.431, 9.132, 19.52], [0.773, 2.205, 21.69], [3.24, 3.649, 19.464], [4.647, 0.169, 19.162], [0.765, 5.708, 21.694], [3.297, 2.203, 21.889], [6.059, 3.96, 23.646], [3.66, 1.804, 18.661], [3.619, 0.452, 23.702], [1.896, 0.446, 15.386], [9.347, 6.337, 18.927], [10.452, 4.843, 16.569], [5.311, 2.974, 13.914], [7.433, 0.457, 22.179], [5.424, 8.021, 16.102], [8.544, 5.707, 21.892], [6.058, 7.45, 23.641], [0.49, 7.316, 18.663], [7.43, 3.957, 22.174], [7.794, 9.247, 18.977], [4.765, 2.204, 23.278], [3.789, 4.816, 14.786], [6.019, 2.21, 21.695], [2.481, 7.226, 19.971], [0.809, 7.456, 23.655], [6.02, 9.2, 21.688], [2.181, 3.954, 22.173], [2.182, 0.453, 22.175], [10.157, 3.557, 14.11], [3.93, 5.563, 17.06], [6.991, 7.39, 17.673], [3.376, 4.857, 16.119], [4.619, 8.939, 14.378], [0.095, 10.429, 16.459], [1.217, 4.771, 17.107], [7.768, 2.202, 15.009], [8.756, 1.264, 13.183], [6.516, 5.119, 14.818], [7.643, 8.009, 15.484], [10.485, 7.507, 16.688], [1.704, 4.031, 13.705], [1.55, 5.529, 18.174], [1.664, 2.844, 11.989], [5.633, 7.749, 17.435], [8.913, 6.174, 15.015], [9.913, 10.401, 15.271], [9.779, 9.17, 18.88], [2.436, 9.165, 14.813]]}, "structure_after_r2SCAN": {"cell_angstrom": [10.5, 10.5, 29.0], "elements": "Si O O O O O O Si O Si O O Si O Si Si O O O O O O O Si O Si Si Si O Si O O Si O Si O O O Si Si O O O O O O Si Si O O O O O O Si Si O O O O O Si Si O O O O Si O Si O Si Hf O O Hf O O Hf Hf Hf O O Hf O O Hf O O O O O O Hf Hf O O Hf O O O O O O O O Hf O O Hf O O Hf Hf O O Hf O O O O O O Hf O Hf O O O Hf O O O Hf Hf Hf Hf O O O O O Hf Hf O O O B Y O B O Y O Y O Y O O B O B O O", "tags": "11101010101011101001100101010110001111101001011000011100110100110100000121111222111222112121221211121112111222122122121122212111121221212121222211111111111111111111", "positions_angstrom": [[10.474, 6.239, 15.659], [0.31, 7.38, 12.045], [5.14, 5.151, 12.394], [4.388, 4.452, 6.178], [2.501, 5.749, 12.17], [7.135, 4.186, 6.111], [0.961, 0.532, 10.71], [8.097, 5.47, 6.486], [7.976, 3.774, 12.664], [2.338, 1.19, 5.922], [5.934, 1.218, 9.907], [5.652, 2.505, 7.555], [5.719, 7.424, 9.77], [7.023, 6.451, 9.955], [5.34, 4.537, 13.882], [0.326, 8.301, 8.547], [8.319, 7.654, 11.879], [5.387, 7.601, 8.155], [7.51, 8.94, 7.089], [7.873, 10.341, 11.961], [3.994, 7.458, 12.967], [2.685, 3.723, 7.89], [7.8, 0.941, 7.679], [0.752, 2.143, 10.87], [9.202, 10.196, 5.533], [8.78, 3.958, 11.279], [0.176, 9.542, 5.865], [4.035, 6.217, 11.902], [9.549, 5.746, 5.785], [4.4, 1.028, 10.476], [9.503, 5.395, 11.039], [5.148, 8.707, 5.894], [6.307, 1.23, 8.327], [0.181, 9.492, 7.479], [2.05, 9.795, 10.612], [2.171, 9.253, 12.099], [9.674, 7.856, 9.643], [4.394, 6.723, 10.415], [7.343, 5.092, 9.168], [5.132, 10.328, 6.15], [5.208, 0.538, 14.647], [1.743, 5.409, 5.95], [5.978, 4.854, 8.392], [1.162, 6.245, 14.551], [0.517, 6.892, 7.757], [3.461, 2.118, 9.716], [4.524, 1.624, 13.641], [0.481, 6.482, 6.183], [0.49, 7.967, 5.397], [2.345, 2.781, 5.464], [3.814, 0.568, 5.604], [6.147, 8.671, 10.751], [1.573, 8.738, 9.484], [9.68, 2.546, 11.284], [2.765, 4.144, 6.32], [6.256, 7.944, 6.825], [7.71, 3.815, 10.078], [6.669, 8.581, 13.495], [8.501, 5.274, 8.062], [3.576, 10.174, 10.156], [6.557, 0.323, 5.487], [7.849, 10.387, 6.418], [7.255, 8.866, 11.981], [4.492, 1.124, 12.098], [1.267, 0.123, 5.292], [0.886, 2.703, 9.37], [5.297, 0.058, 7.776], [2.272, 2.344, 8.635], [1.971, 1.234, 7.506], [5.749, 4.013, 7.001], [7.004, 6.656, 6.206], [9.582, 7.066, 11.082], [10.283, 2.138, 23.103], [2.474, 0.364, 19.758], [3.004, 1.894, 14.205], [7.598, 5.794, 19.254], [5.099, 2.134, 17.076], [3.885, 3.887, 23.529], [2.443, 7.385, 22.008], [5.034, 5.635, 23.096], [1.886, 7.598, 13.138], [2.109, 8.899, 18.085], [10.488, 1.762, 18.77], [10.281, 5.637, 23.111], [6.283, 5.636, 21.511], [6.325, 0.385, 23.477], [8.708, 2.165, 19.376], [8.089, 3.952, 19.905], [9.133, 7.388, 23.538], [7.396, 9.933, 17.052], [9.137, 0.394, 23.538], [7.894, 0.384, 19.821], [9.134, 3.886, 23.533], [5.032, 9.132, 23.101], [0.947, 0.105, 18.386], [1.033, 9.13, 21.526], [7.866, 2.294, 17.627], [6.749, 1.281, 16.441], [2.277, 4.082, 16.166], [1.076, 3.889, 23.476], [4.896, 7.765, 18.34], [8.924, 9.909, 14.77], [5.783, 5.218, 18.832], [3.561, 9.134, 21.714], [7.532, 7.623, 19.979], [0.29, 0.703, 14.204], [8.419, 4.117, 14.579], [8.812, 2.138, 21.714], [1.077, 0.387, 23.476], [7.698, 7.387, 22.004], [2.464, 1.07, 17.174], [3.885, 7.385, 23.528], [10.284, 9.136, 23.113], [3.879, 5.496, 18.944], [8.811, 9.139, 21.727], [3.557, 5.636, 21.712], [3.652, 9.063, 19.376], [1.04, 2.136, 21.52], [3.432, 3.606, 19.338], [4.878, 0.062, 18.894], [1.031, 5.64, 21.524], [3.564, 2.134, 21.719], [6.326, 3.892, 23.476], [3.866, 1.746, 18.553], [3.886, 0.383, 23.532], [2.039, 0.464, 15.288], [9.551, 6.291, 18.818], [10.582, 4.82, 16.505], [5.421, 2.942, 13.689], [7.699, 0.388, 22.01], [5.58, 7.989, 16.034], [8.81, 5.638, 21.723], [6.325, 7.382, 23.472], [0.687, 7.275, 18.591], [7.696, 3.888, 22.004], [8.024, 9.175, 18.858], [5.032, 2.135, 23.108], [3.875, 4.741, 14.636], [6.286, 2.142, 21.526], [2.69, 7.178, 19.829], [1.075, 7.388, 23.486], [6.286, 9.131, 21.519], [2.447, 3.885, 22.003], [2.448, 0.384, 22.005], [10.199, 3.587, 14.014], [4.106, 5.456, 16.906], [7.173, 7.299, 17.547], [3.505, 4.767, 15.983], [4.716, 8.909, 14.361], [0.256, 10.43, 16.356], [1.367, 4.739, 17.0], [7.832, 2.186, 14.934], [8.832, 1.271, 13.138], [6.577, 5.09, 14.697], [7.799, 8.084, 15.429], [10.605, 7.502, 16.622], [1.754, 4.029, 13.623], [1.751, 5.508, 18.036], [1.699, 2.806, 11.931], [5.82, 7.642, 17.342], [8.988, 6.164, 15.007], [10.075, 10.458, 15.168], [10.011, 9.132, 18.787], [2.523, 9.159, 14.725]]}, "run_times": ["melt and quench of 2 cells with the learned potential PET-MAD, 64 runs (164 atoms): 2,114 to 5,485 s each on 4 vCPUs (AMD EPYC, Intel Xeon).", "r²SCAN relaxation, 128 runs (164 atoms): 118 to 1,173 s each on 16 vCPUs (AMD EPYC, Intel Xeon).", "HSE06 single point, 4 runs (164 atoms): 602 to 1,145 s each on 16 vCPUs (Intel Xeon)."]}